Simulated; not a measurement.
{"formula": "La2Ni3ZnAs4", "space_group": "P-4m2", "property": "orbital make-up of the electronic states", "method": {"name": "r²SCAN, with Löwdin's projections of the states", "program": "our DFT code", "known_error": "In our tests on 61 crystals, our DFT code and VASP agreed within 0.05 eV on a centre and 1 point on a share nine times in ten, but another choice of orbitals often changes a share by 10 to 60% of itself, and typically moves a centre by 0.1 eV, or by 0.3 for an early metal's d and 0.7 for a metal's p."}, "notes": ["Our DFT code projects the states on free atoms' orbitals, made orthogonal by Löwdin's method, and our own script averages over energy, so counts and shares are approximate.", "A shell's centre is the mean energy of the middle 80% of its filled states, over all its element's atoms, and its marks are the means around their 10% and 90% points. Its count includes its share of the bonds, so a formally empty shell has one too.", "In our tests against measurement (in arXiv:1505.05245 and arXiv:2007.11150), r²SCAN put the d states of Zn and Cd 1.6 to 3.2 eV too high.", "Energies are from the Fermi level, and states are counted down to −12 eV, or −17 for La 5d, Zn 3d, As 4s and As 4p. A shell may have gaps between its marks, so its centre is a mean and needn't be a level. Weight in a distant band can pull a mark far out, and the centre too.", "Densities of states are of both spins, and are converged to about 5%, except beside narrow peaks and in dips. Those at the Fermi level are averaged over about 0.1 eV, so beside a steep edge they take in its tail.", "The rest of the states lies in shells that aren't named, such as most elements' outer s, or in no orbital, as between the atoms. Most metals' empty p shells aren't projected on, so their neighbours' counts and shares take in part of that weight.", "The d shell of La is wide enough to take in part of the neighbours' states, so its weight in the filled states and at the Fermi level can be too high.", "The f shell of La is empty in the free atom, so its count is mixed in from other states, and its weight in the filled states and at the Fermi level depends much on the projection."], "values": {"filled_shells": {"La 5d": {"electrons_per_atom": 2.3, "centre_eV": null, "lower_mark_eV": null, "upper_mark_eV": -0.8}, "La 4f": {"electrons_per_atom": 0.2, "centre_eV": -1.98, "lower_mark_eV": -5.2, "upper_mark_eV": -0.3}, "Ni 3d": {"electrons_per_atom": 8.9, "centre_eV": -2.13, "lower_mark_eV": -4.0, "upper_mark_eV": -1.0}, "Zn 3d": {"electrons_per_atom": 9.9, "centre_eV": -8.34, "lower_mark_eV": -8.5, "upper_mark_eV": -8.1}, "As 4s": {"electrons_per_atom": 1.6, "centre_eV": -11.85, "lower_mark_eV": -13.0, "upper_mark_eV": -6.9}, "As 4p": {"electrons_per_atom": 3.8, "centre_eV": -4.2, "lower_mark_eV": -6.6, "upper_mark_eV": -1.5}}, "states_at_the_fermi_level_per_eV_per_atom": 0.4, "mean_states_per_eV_per_atom_in_ranges_from_the_fermi_level": {"−1.5 to 0 eV": 0.67, "−0.3 to 0 eV": 0.3, "0 to 0.3 eV": 0.35, "0 to 1.5 eV": 0.41}, "shares_at_the_fermi_level_percent": {"Ni 3d": 43, "As 4p": 29, "La 5d": 12, "La 4f": 6, "As 4s": 4, "the rest": 7}, "states_at_the_fermi_level_per_eV_per_atom_of_its_element": {"La 5d": 0.23, "La 4f": 0.11, "Ni 3d": 0.57, "Zn 3d": 0.011, "As 4s": 0.037, "As 4p": 0.28}}, "structure": {"cell": {"a": 4.286, "c": 9.611}, "sites": [["La", "2g", 0, 0.5, 0.2558], ["Ni", "1a", 0, 0, 0], ["Ni", "2g", 0, 0.5, 0.6096], ["Zn", "1b", 0.5, 0.5, 0], ["As", "1c", 0.5, 0.5, 0.5], ["As", "1d", 0, 0, 0.5], ["As", "2g", 0, 0.5, 0.8614]], "relaxed_in": "r²SCAN", "starting_structure": "a calculated one from the Alexandria database"}, "ground_state": {"method": "r²SCAN", "program": "our DFT code", "energy_above_hull_meV_per_atom": 53, "magnetic_order": "none"}, "notes_on_the_results": {"notes": ["Part of La 5d lies far down, among the s bands, which pull its lower mark down to −10.1 eV, and can pull its centre too, which comes out at −3.53 eV, so neither is given as a value.", "Within 1.5 eV of the Fermi level the density of states, per eV and atom and averaged over about 0.1 eV, is highest (1.45) at the lower end of that range. Within 1.5 eV of the Fermi level it is lowest (0.28) at −0.15 eV."]}, "run_times": {"this_property": ["Our DFT code, r²SCAN single point with density of states (10 atoms, 256 k-points, 1,575-point k-mesh for the density of states): 33 s on 16 vCPUs (AMD EPYC)."]}}